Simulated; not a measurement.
{"formula": "MgMnP2O7", "space_group": "P-1", "property": "orbital make-up of the electronic states", "method": {"name": "r²SCAN+U (U = 1.7 eV on Mn), with Löwdin's projections of the states", "program": "our DFT code", "known_error": "In our tests on eleven compounds of Cr to Ni, VASP's U, which acts on other orbitals than our DFT code's, gave the d states 1 to 9 points more of the valence edge, in one made the lowest empty state another band's, and moved the d states' centre up by up to 0.4 eV and the anion's p down by up to 0.6 in the five where those were compared, while another choice of orbitals often changes a share by 10 to 60% of itself."}, "notes": ["Our DFT code projects the states on free atoms' orbitals, made orthogonal by Löwdin's method, and our own script averages over energy, so counts and shares are approximate.", "A shell's centre is the mean energy of the middle 80% of its filled states, over all its element's atoms, and its marks are the means around their 10% and 90% points. Its count includes its share of the bonds, so a formally empty shell has one too.", "Energies are from the valence-band top, and states are counted down to −12 eV. A shell may have gaps between its marks, so its centre is a mean and needn't be a level. Weight in a distant band can pull a mark far out, and the centre too.", "The U lowers the filled states of the shell that it acts on and raises the empty ones, so these figures depend on its size.", "The shares of the highest filled and the lowest empty state are means over any states that are degenerate with them. Those within 0.3 eV can differ, since a flatter band nearby can outweigh that state.", "The remaining notes are on the crystal's structure and ground state.", "In our tests on oxides of divalent Mn or Ni, the gap in r²SCAN with a U was mostly too narrow, by up to 1.8 eV.", "r²SCAN+U can choose the wrong magnetic order, or give one to a crystal that really has none."], "caution": "Some of these results are doubtful; see the notes after them.", "values": {"filled_shells": {"Mn 3d": {"electrons_per_atom": 5.2, "centre_eV": -2.23, "lower_mark_eV": -4.9, "upper_mark_eV": -0.5}, "P 3p": {"electrons_per_atom": 1.1, "centre_eV": -6.61, "lower_mark_eV": -10.5, "upper_mark_eV": -3.6}, "O 2p": {"electrons_per_atom": 5.1, "centre_eV": -4.14, "lower_mark_eV": -7.8, "upper_mark_eV": -1.7}}, "shares_within_0.3_eV_of_the_valence_band_top_percent": {"Mn 3d": 55, "O 2p": 39, "P 3p": 1, "the rest": 4}, "shares_within_0.3_eV_of_the_conduction_band_bottom_percent": {"Mn 3d": 29, "O 2p": 3, "P 3p": 1, "the rest": 67}, "shares_of_the_highest_filled_state_percent": {"Mn 3d": 52, "O 2p": 43, "P 3p": 1, "the rest": 4}, "shares_of_the_lowest_empty_state_percent": {"Mn 3d": 12, "O 2p": 1, "P 3p": 1, "the rest": 85}}, "structure": {"cell": {"a": 5.323, "b": 6.516, "c": 7.435, "alpha": 80.29, "beta": 84.72, "gamma": 72.49}, "sites": [["Mg", "2i", 0.1727, 0.3465, 0.3547], ["Mn", "2i", 0.2008, 0.8425, 0.8442], ["P", "2i", 0.2791, 0.8101, 0.3884], ["P", "2i", 0.2926, 0.3149, 0.9172], ["O", "2i", 0.1101, 0.6543, 0.4233], ["O", "2i", 0.1184, 0.0468, 0.3359], ["O", "2i", 0.1382, 0.5378, 0.8248], ["O", "2i", 0.1437, 0.147, 0.9279], ["O", "2i", 0.3948, 0.3182, 0.102], ["O", "2i", 0.4411, 0.7571, 0.2011], ["O", "2i", 0.4634, 0.779, 0.54]], "relaxed_in": "r²SCAN+U (U = 1.7 eV on Mn)", "starting_structure": "a calculated one from the Materials Project"}, "ground_state": {"method": "r²SCAN+U", "program": "our DFT code", "energy_above_hull_meV_per_atom": 0, "magnetic_order": "antiferromagnetic"}, "notes_on_the_results": {"notes": ["What a shell has below the lowest energy that is counted, as in the 2s bands of N, O and F, is left out, so its count can be short. That limit may run through a band here, so the marks and centres of P 3p may depend on it.", "The rest of the states lies in shells that aren't named, such as most elements' outer s, or in no orbital, as between the atoms. At the conduction-band bottom it is so large that the named shells are a poor description. Most metals' empty p shells aren't projected on, so their neighbours' counts and shares take in part of that weight."]}, "run_times": {"this_property": ["Our DFT code, r²SCAN+U single point with density of states (44 atoms, 48 k-points, 384-point k-mesh for the density of states, spin-polarised): 2.9 min on 16 vCPUs (AMD EPYC)."]}}